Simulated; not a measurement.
{"material": "La(001) on TaN(11−20) (ε-TaN structure)", "family": "metal films on ceramics with which they would react", "design": {"metal": "La(001)", "substrate": "epsilon-TaN(11-20)"}, "interface": "La(001) on TaN(11−20) (ε-TaN structure)", "metal_structure": "fcc", "model": "A clean film on a clean face, at 0 K. It is strained to a common cell with at least six of its atoms to a layer, and never to a smaller one or a multiple of that, even where the two lattices match, so it usually meets the face at many different sites. The work of adhesion is the work to part them, or twice the metal's surface energy if that is less. The contact angle follows from it by the Young–Dupré equation.", "method": "r²SCAN+rVV10 with PAW at 450 eV, in the DFT code. The learned potential PET-MAD searched for the face's reconstruction and the film's placing, and DFT relaxed the lowest that it found, with the ceramic's lower half held and the film's outer layers rigid. There is no dipole correction. Each material's crystal and surface energy, and an insulator's band edges, were calculated once beforehand, and aren't among this design's timed runs.", "check_against_measurements": {"summary": "This method failed its check. On 45 pairs that would react, changes in the work of adhesion were 1.3 J/m² from those of liquid drops, mostly read at second hand, where 0.45 was allowed and predicting none gives 0.94. Under half of the large changes had the right sign. The drops' works were divided by 0.78, for temperature. A real drop lies on the products of its reaction, while this film lies on the unreacted crystal. The angle was not scored, and the height and any barrier are unchecked.", "properties": {}}, "caution": "Some of these results are doubtful; see the notes after them.", "work_of_adhesion_J_per_m2": 1.68, "work_to_part_J_per_m2": 2.58, "work_to_part_before_sides_relax_J_per_m2": 3.04, "work_to_part_by_PET_MAD_J_per_m2": 2.19, "given_back_as_sides_relax_J_per_m2": {"film": 0.19, "ceramic": 0.27}, "contact_angle_degrees": 0, "metal_surface_energy_J_per_m2": 0.84, "ceramic_surface_energy_mean_of_both_faces_J_per_m2": 2.79, "first_layer_above_highest_ceramic_atom_angstrom": 2.15, "first_layer_to_nearest_ceramic_atom": {"La–Ta": {"least_angstrom": 3.01, "mean_angstrom": 3.31, "film_atoms": 10, "film_atoms_near_the_least": 4, "near_means_within_angstrom": 0.35}, "La–N": {"least_angstrom": 2.34, "mean_angstrom": 2.42, "film_atoms": 10, "film_atoms_near_the_least": 10, "near_means_within_angstrom": 0.35}}, "in_the_top_angstrom_of_a_cell_of_the_bare_face": "3 N and 3 Ta", "area_angstrom2": 130.5, "film_principal_strains": [0.0233, -0.0676], "angle_as_laid_between_film_shortest_in_plane_bond_and_face_shortest_repeat_degrees": 14.5, "k_mesh": [3, 2, 1], "crystals": ["TaN is indexed in P-62m, with a = 5.189 Å, c = 2.904 Å, as DFT relaxed it. It started from the Crystallography Open Database's entry 2106407, which PET-MAD relaxed first."], "structure_relaxed_by_PET_MAD": {"cell_angstrom": [[-8.988, -5.809, 0.0], [8.988, -8.713, 0.0], [0.0, 0.0, 30.838]], "elements": ["Ta", "Ta", "Ta", "Ta", "Ta", "Ta", "Ta", "Ta", "Ta", "Ta", "Ta", "Ta", "Ta", "Ta", "Ta", "N", "N", "N", "N", "N", "N", "N", "N", "N", "N", "N", "N", "N", "N", "N", "Ta", "Ta", "Ta", "Ta", "Ta", "Ta", "Ta", "Ta", "Ta", "Ta", "Ta", "Ta", "Ta", "Ta", "Ta", "N", "N", "N", "N", "N", "N", "N", "N", "N", "N", "N", "N", "N", "N", "N", "Ta", "Ta", "Ta", "Ta", "Ta", "Ta", "Ta", "Ta", "Ta", "Ta", "Ta", "Ta", "Ta", "Ta", "Ta", "N", "N", "N", "N", "N", "N", "N", "N", "N", "N", "N", "N", "N", "N", "N", "Ta", "Ta", "Ta", "Ta", "Ta", "Ta", "Ta", "Ta", "Ta", "Ta", "Ta", "Ta", "Ta", "Ta", "Ta", "N", "N", "N", "N", "N", "N", "N", "N", "N", "N", "N", "N", "N", "N", "N", "La", "La", "La", "La", "La", "La", "La", "La", "La", "La", "La", "La", "La", "La", "La", "La", "La", "La", "La", "La", "La", "La", "La", "La", "La", "La", "La", "La", "La", "La", "La", "La", "La", "La", "La", "La", "La", "La", "La", "La"], "positions_angstrom": [[-2.825, -10.165, 6.363], [-2.825, -7.261, 6.363], [-2.825, -4.356, 6.363], [6.163, -10.165, 6.363], [6.163, -7.261, 6.363], [-0.002, -11.617, 6.491], [-0.002, -8.712, 6.491], [-0.002, -5.808, 6.491], [-0.002, -2.904, 6.491], [8.986, -8.712, 6.491], [2.821, -4.357, 6.363], [-6.167, -7.261, 6.363], [-6.167, -4.357, 6.363], [2.821, -10.166, 6.363], [2.821, -7.261, 6.363], [4.492, -5.809, 6.464], [-4.496, -8.713, 6.464], [-4.496, -5.809, 6.464], [4.492, -11.617, 6.464], [4.492, -8.713, 6.464], [1.724, -5.809, 5.5], [1.724, -2.905, 5.5], [-7.264, -5.809, 5.5], [1.724, -11.617, 5.5], [1.724, -8.713, 5.5], [-1.728, -11.617, 5.5], [-1.728, -8.713, 5.5], [-1.728, -5.808, 5.5], [-1.728, -2.904, 5.5], [7.26, -8.713, 5.5], [1.539, -4.357, 8.846], [-7.449, -7.261, 8.846], [1.539, -13.07, 8.846], [1.539, -10.165, 8.846], [1.539, -7.261, 8.846], [4.494, -5.809, 8.682], [-4.494, -8.713, 8.682], [-4.494, -5.809, 8.682], [-4.494, -2.904, 8.682], [4.494, -8.713, 8.682], [-1.54, -10.165, 8.845], [-1.54, -7.261, 8.845], [-1.54, -4.357, 8.845], [-1.54, -1.453, 8.845], [7.448, -7.261, 8.845], [-0.0, -11.617, 9.249], [-0.0, -8.713, 9.249], [-0.0, -5.809, 9.249], [-0.0, -2.905, 9.249], [-0.0, -0.0, 9.249], [-2.729, -11.617, 9.819], [-2.729, -8.713, 9.819], [-2.729, -5.808, 9.819], [-2.729, -2.904, 9.819], [6.259, -8.713, 9.819], [2.729, -5.808, 9.819], [2.729, -2.904, 9.819], [-6.259, -5.808, 9.819], [2.729, -11.617, 9.819], [2.729, -8.713, 9.819], [-2.995, -10.176, 11.407], [-2.997, -7.269, 11.377], [-2.997, -4.343, 11.376], [5.995, -10.15, 11.408], [5.999, -7.26, 11.42], [-0.004, -11.621, 11.342], [-0.006, -8.717, 11.335], [0.007, -5.807, 11.328], [-0.004, -2.898, 11.335], [-0.0, 0.004, 11.344], [2.986, -4.36, 11.408], [-6.004, -7.263, 11.393], [-6.004, -4.353, 11.393], [2.987, -10.158, 11.405], [2.984, -7.257, 11.414], [4.489, -5.817, 12.252], [-4.491, -8.729, 12.231], [-4.498, -5.81, 12.195], [-4.494, -2.884, 12.231], [4.491, -8.703, 12.251], [1.716, -5.807, 12.382], [1.725, -2.908, 12.361], [-7.255, -5.806, 12.374], [1.731, -11.623, 12.366], [1.717, -8.701, 12.366], [-1.724, -11.625, 12.386], [-1.738, -8.741, 12.354], [-1.735, -5.803, 12.299], [-1.735, -2.875, 12.354], [7.268, -8.706, 12.387], [1.496, -4.343, 13.946], [-7.414, -7.27, 13.935], [1.559, -13.074, 13.963], [1.521, -10.163, 13.922], [1.492, -7.256, 13.966], [4.477, -4.341, 14.009], [-4.452, -7.242, 13.911], [-4.458, -4.367, 13.895], [4.485, -10.173, 14.01], [4.484, -7.257, 14.025], [-1.522, -10.148, 13.964], [-1.542, -7.236, 13.851], [-1.548, -4.37, 13.858], [-1.506, -1.465, 13.965], [7.468, -7.261, 13.99], [0.009, -11.62, 14.612], [-0.011, -8.706, 14.662], [-0.032, -5.797, 14.725], [-0.002, -2.9, 14.646], [0.027, -0.005, 14.642], [5.976, -5.81, 14.72], [-3.008, -8.695, 14.795], [-3.013, -5.798, 14.651], [-3.012, -2.919, 14.79], [5.971, -8.709, 14.718], [2.995, -5.8, 14.717], [-5.963, -8.708, 14.705], [-5.925, -5.823, 14.769], [3.007, -11.621, 14.762], [2.994, -8.703, 14.694], [2.452, -20.109, 17.016], [0.575, -14.913, 16.946], [-0.832, -18.409, 16.77], [-1.012, -22.299, 16.758], [-3.029, -11.073, 17.015], [-2.926, -15.15, 16.996], [-4.899, -18.494, 16.8], [3.921, -16.564, 16.85], [-6.307, -14.904, 17.014], [0.44, -11.481, 16.953], [5.066, -18.396, 19.774], [2.562, -14.185, 19.94], [1.34, -17.369, 19.772], [1.013, -20.767, 19.811], [-0.575, -9.29, 19.89], [-1.216, -13.066, 19.859], [-2.419, -16.603, 19.763], [-2.771, -20.5, 19.775], [-4.446, -13.306, 19.905], [-6.114, -16.486, 19.786], [2.836, -19.475, 22.722], [0.14, -15.409, 22.722], [-0.759, -18.894, 22.722], [-1.658, -22.38, 22.722], [-2.557, -11.344, 22.722], [-3.455, -14.829, 22.722], [-4.354, -18.314, 22.722], [3.735, -15.99, 22.722], [-7.05, -14.248, 22.722], [1.038, -11.924, 22.722], [5.083, -18.023, 25.338], [2.387, -13.957, 25.338], [1.488, -17.442, 25.338], [0.589, -20.928, 25.338], [-0.31, -9.891, 25.338], [-1.208, -13.376, 25.338], [-2.107, -16.862, 25.338], [-3.006, -20.347, 25.338], [-4.804, -12.796, 25.338], [-5.702, -16.281, 25.338]]}, "structure_relaxed_by_DFT": {"cell_angstrom": [[-8.988, -5.809, 0.0], [8.988, -8.713, 0.0], [0.0, 0.0, 30.838]], "elements": ["Ta", "Ta", "Ta", "Ta", "Ta", "Ta", "Ta", "Ta", "Ta", "Ta", "Ta", "Ta", "Ta", "Ta", "Ta", "N", "N", "N", "N", "N", "N", "N", "N", "N", "N", "N", "N", "N", "N", "N", "Ta", "Ta", "Ta", "Ta", "Ta", "Ta", "Ta", "Ta", "Ta", "Ta", "Ta", "Ta", "Ta", "Ta", "Ta", "N", "N", "N", "N", "N", "N", "N", "N", "N", "N", "N", "N", "N", "N", "N", "Ta", "Ta", "Ta", "Ta", "Ta", "Ta", "Ta", "Ta", "Ta", "Ta", "Ta", "Ta", "Ta", "Ta", "Ta", "N", "N", "N", "N", "N", "N", "N", "N", "N", "N", "N", "N", "N", "N", "N", "Ta", "Ta", "Ta", "Ta", "Ta", "Ta", "Ta", "Ta", "Ta", "Ta", "Ta", "Ta", "Ta", "Ta", "Ta", "N", "N", "N", "N", "N", "N", "N", "N", "N", "N", "N", "N", "N", "N", "N", "La", "La", "La", "La", "La", "La", "La", "La", "La", "La", "La", "La", "La", "La", "La", "La", "La", "La", "La", "La", "La", "La", "La", "La", "La", "La", "La", "La", "La", "La", "La", "La", "La", "La", "La", "La", "La", "La", "La", "La"], "positions_angstrom": [[-2.825, -10.165, 6.363], [-2.825, -7.261, 6.363], [-2.825, -4.356, 6.363], [6.163, -10.165, 6.363], [6.163, -7.261, 6.363], [-0.002, -11.617, 6.491], [-0.002, -8.712, 6.491], [-0.002, -5.808, 6.491], [-0.002, -2.904, 6.491], [8.986, -8.712, 6.491], [2.821, -4.357, 6.363], [-6.167, -7.261, 6.363], [-6.167, -4.357, 6.363], [2.821, -10.166, 6.363], [2.821, -7.261, 6.363], [4.492, -5.809, 6.464], [-4.496, -8.713, 6.464], [-4.496, -5.809, 6.464], [4.492, -11.617, 6.464], [4.492, -8.713, 6.464], [1.724, -5.809, 5.5], [1.724, -2.905, 5.5], [-7.264, -5.809, 5.5], [1.724, -11.617, 5.5], [1.724, -8.713, 5.5], [-1.728, -11.617, 5.5], [-1.728, -8.713, 5.5], [-1.728, -5.808, 5.5], [-1.728, -2.904, 5.5], [7.26, -8.713, 5.5], [1.539, -4.357, 8.846], [-7.449, -7.261, 8.846], [1.539, -13.07, 8.846], [1.539, -10.165, 8.846], [1.539, -7.261, 8.846], [4.494, -5.809, 8.682], [-4.494, -8.713, 8.682], [-4.494, -5.809, 8.682], [-4.494, -2.904, 8.682], [4.494, -8.713, 8.682], [-1.54, -10.165, 8.845], [-1.54, -7.261, 8.845], [-1.54, -4.357, 8.845], [-1.54, -1.453, 8.845], [7.448, -7.261, 8.845], [-0.0, -11.617, 9.249], [-0.0, -8.713, 9.249], [-0.0, -5.809, 9.249], [-0.0, -2.905, 9.249], [-0.0, -0.0, 9.249], [-2.729, -11.617, 9.819], [-2.729, -8.713, 9.819], [-2.729, -5.808, 9.819], [-2.729, -2.904, 9.819], [6.259, -8.713, 9.819], [2.729, -5.808, 9.819], [2.729, -2.904, 9.819], [-6.259, -5.808, 9.819], [2.729, -11.617, 9.819], [2.729, -8.713, 9.819], [-2.996, -10.174, 11.412], [-3.009, -7.269, 11.376], [-3.006, -4.348, 11.378], [5.989, -10.156, 11.412], [5.994, -7.261, 11.428], [-0.001, -11.622, 11.335], [-0.0, -8.719, 11.322], [0.01, -5.805, 11.315], [-0.001, -2.897, 11.326], [0.004, 0.002, 11.338], [3.002, -4.36, 11.41], [-5.991, -7.264, 11.392], [-5.995, -4.356, 11.393], [3.003, -10.16, 11.406], [3.0, -7.259, 11.417], [4.492, -5.816, 12.244], [-4.487, -8.723, 12.211], [-4.5, -5.815, 12.188], [-4.493, -2.891, 12.207], [4.494, -8.704, 12.241], [1.732, -5.808, 12.363], [1.737, -2.906, 12.347], [-7.241, -5.81, 12.362], [1.742, -11.62, 12.351], [1.73, -8.704, 12.351], [-1.731, -11.625, 12.376], [-1.742, -8.727, 12.336], [-1.738, -5.802, 12.301], [-1.746, -2.891, 12.34], [7.259, -8.706, 12.376], [1.508, -4.349, 13.928], [-7.431, -7.268, 13.924], [1.571, -13.069, 13.941], [1.523, -10.162, 13.906], [1.495, -7.257, 13.947], [4.477, -4.342, 13.98], [-4.444, -7.244, 13.922], [-4.458, -4.378, 13.882], [4.484, -10.18, 13.992], [4.482, -7.258, 14.002], [-1.526, -10.151, 13.953], [-1.544, -7.236, 13.834], [-1.564, -4.375, 13.867], [-1.514, -1.466, 13.942], [7.466, -7.263, 13.971], [0.027, -11.612, 14.568], [-0.014, -8.694, 14.592], [-0.028, -5.788, 14.635], [-0.021, -2.927, 14.547], [0.033, -0.012, 14.59], [5.972, -5.803, 14.701], [-2.978, -8.684, 14.734], [-2.987, -5.809, 14.648], [-3.002, -2.931, 14.745], [5.988, -8.721, 14.705], [2.971, -5.797, 14.698], [-5.955, -8.686, 14.646], [-5.964, -5.824, 14.754], [3.009, -11.629, 14.708], [2.976, -8.72, 14.665], [2.371, -20.114, 17.002], [0.601, -14.726, 16.937], [-0.536, -18.222, 16.787], [-1.145, -22.337, 16.76], [-3.011, -11.045, 16.982], [-2.951, -15.126, 16.972], [-4.898, -18.35, 16.814], [3.426, -16.63, 16.86], [-6.394, -14.793, 16.979], [0.389, -11.366, 16.942], [5.079, -18.009, 20.04], [2.345, -13.954, 20.012], [1.392, -17.409, 19.999], [0.547, -20.898, 20.033], [-0.304, -9.756, 19.998], [-1.198, -13.296, 19.965], [-2.278, -16.821, 20.042], [-2.987, -20.317, 19.862], [-4.794, -12.842, 19.914], [-5.828, -16.321, 20.012], [2.791, -19.455, 22.476], [0.095, -15.389, 22.476], [-0.804, -18.874, 22.476], [-1.703, -22.359, 22.476], [-2.601, -11.323, 22.476], [-3.5, -14.808, 22.476], [-4.399, -18.293, 22.476], [3.69, -15.97, 22.476], [-7.095, -14.227, 22.476], [0.994, -11.904, 22.476], [5.038, -18.003, 25.091], [2.342, -13.937, 25.091], [1.443, -17.422, 25.091], [0.544, -20.907, 25.091], [-0.354, -9.871, 25.091], [-1.253, -13.356, 25.091], [-2.152, -16.841, 25.091], [-3.051, -20.326, 25.091], [-4.848, -12.775, 25.091], [-5.747, -16.26, 25.091]]}, "work_of_adhesion_is_capped": "The calculated work to part is larger than the metal's own work of cohesion, so the work of adhesion is the latter. The work to part is the interface's, and a margin of under about 0.1 J/m² doesn't settle which would break first.", "notes_on_the_results": {"warnings": ["The first layer's atoms have moved sideways against one another by 0.7 Å in rms, so that layer has turned or rearranged under the rest of the film, and the results are for that structure. In PET-MAD this placing takes 2.19 J/m² to part, against a median of 2.19 for all 16.", "By PET-MAD's energies of known phases, these two would react, by 0.22 eV an atom. This is their contact before any new phase has grown."]}, "run_times": ["search of a film's placings with PET-MAD (160 atoms): 99 s on 16 vCPUs (Intel Xeon).", "r²SCAN+rVV10 relaxation of a slab, 5 runs (40 to 160 atoms): 193 to 1,330 s each on 16 vCPUs (AMD EPYC, Intel Xeon)."]}